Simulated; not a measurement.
{"series": "Crystals in P6_3/mcm with 6 Sb, 4+6 Zr and 2 X in the primitive cell: Hall coefficients", "what_changes": "the element X, and at times its site or the structure's type", "about": "These values are gathered from the members' own records, and the series may have further members that aren't given here. A pair of members is compared in the methods that have both. The methods disagree on it if two put it in opposite orders, each by more than any stated margin, and it's otherwise too close to tell if one is within that margin. Signs are counted likewise. A percentage is null where the mean size is within the margin. Agreement between methods doesn't show that they're right.", "quantities": [{"quantity": "the mean weak-field Hall coefficient at 295 K, for equal mean free paths, in 1e-10 m³/C", "methods_and_checks": ["Plane-wave PAW DFT, on perfect crystals at zero pressure, some of which may really be disordered, or stable only at another pressure or temperature. The main method is r²SCAN. Every method takes the main one's 0 K lattice. The transport is semiclassical, and the scattering isn't calculated: all states are assumed to have equal paths. The mean is a third of the Hall tensor's trace, and is negative for electrons. Our Hall coefficients missed their lab check, which was fixed beforehand for equal paths. In 15 nonmagnetic compounds at room temperature, two of them silicides and none an aluminide, the main method's differed from the measured ones by a median 59%, with one sign wrong, and 5 of 14 elements' signs were wrong too. For equal times the compounds' differed by 57%, with no sign wrong. With the phonons' own scattering they differed by 39%, with no sign wrong, in the 14 that gave a value. Most of the measurements are of films or were read off figures, and three doubtful ones were left out. Other studies of three of our worst misses, which we looked for only afterwards, differ from those used by up to tenfold and lie nearer to ours, so these figures may overstate our errors up to twofold."], "members": [{"member": "Zr5CSb3 (P6_3/mcm)", "note": "In HSE06 the program warned of a possible lower state, with a gap or unpaired spins, though true metals can get that warning too. None was searched for.", "r²SCAN": -7.26, "PBEsol": -5.19, "LAK": -7.98, "HSE06": -9.69, "r²SCAN with spin–orbit coupling": -8.18}, {"member": "Zr5AlSb3 (P6_3/mcm)", "note": "In HSE06 the program warned of a possible lower state, with a gap or unpaired spins, though true metals can get that warning too. None was searched for. The mean Hall coefficient's sign depends on the scattering: r²SCAN's for equal paths is the opposite of that for equal times, and so may be wrong. In r²SCAN its bands' parts of the mean Hall coefficient for equal paths nearly cancel, so unequal scattering could change even its sign.", "r²SCAN": 0.938, "PBEsol": 0.791, "LAK": 1.41, "HSE06": 1.54, "r²SCAN with spin–orbit coupling": -1.04}, {"member": "Zr5SiSb3 (P6_3/mcm)", "note": "In HSE06 the program warned of a possible lower state, with a gap or unpaired spins, though true metals can get that warning too. None was searched for.", "r²SCAN": -15.3, "PBEsol": -13.2, "LAK": -15.3, "HSE06": -16.8, "r²SCAN with spin–orbit coupling": -15.8}, {"member": "Zr5Sb3P (P6_3/mcm)", "note": "In HSE06 the program warned of a possible lower state, with a gap or unpaired spins, though true metals can get that warning too. None was searched for.", "r²SCAN": -5.7, "PBEsol": -6.61, "LAK": -5.11, "HSE06": -4.5, "r²SCAN with spin–orbit coupling": -6.11}, {"member": "Zr5Sb3S (P6_3/mcm)", "note": "In HSE06 the program warned of a possible lower state, with a gap or unpaired spins, though true metals can get that warning too. None was searched for. For a field along at least one axis, the Hall coefficient's sign depends on the scattering. In r²SCAN its ρλ differs 2.1-fold between directions, so a polycrystal's Hall coefficient can lie far from this mean.", "r²SCAN": 6.47, "PBEsol": 3.75, "LAK": 7.9, "HSE06": 8.8, "r²SCAN with spin–orbit coupling": 7.44}, {"member": "Zr5NiSb3 (P6_3/mcm)", "note": "In HSE06 the program warned of a possible lower state, with a gap or unpaired spins, though true metals can get that warning too. None was searched for. The mean Hall coefficient's sign depends on the scattering: r²SCAN's for equal paths is the opposite of that for equal times, and so may be wrong. In r²SCAN its ρλ differs 3.6-fold between directions, so a polycrystal's Hall coefficient can lie far from this mean.", "r²SCAN": 3.68, "PBEsol": 3.68, "LAK": 3.45, "HSE06": 4.88, "r²SCAN with spin–orbit coupling": 3.69}, {"member": "Zr5CuSb3 (P6_3/mcm)", "note": "In HSE06 the program warned of a possible lower state, with a gap or unpaired spins, though true metals can get that warning too. None was searched for. In r²SCAN its ρλ differs 3.4-fold between directions, so a polycrystal's Hall coefficient can lie far from this mean.", "r²SCAN": -4.54, "PBEsol": -4.74, "LAK": -3.86, "HSE06": -3.8, "r²SCAN with spin–orbit coupling": -4.78}, {"member": "Zr5ZnSb3 (P6_3/mcm)", "note": "In HSE06 the program warned of a possible lower state, with a gap or unpaired spins, though true metals can get that warning too. None was searched for. In r²SCAN its bands' parts of the mean Hall coefficient for equal paths nearly cancel, so unequal scattering could change even its sign.", "r²SCAN": -2.63, "PBEsol": -2.67, "LAK": -2.17, "HSE06": -0.675, "r²SCAN with spin–orbit coupling": -1.67}, {"member": "Zr5GeSb3 (P6_3/mcm)", "note": "In HSE06 the program warned of a possible lower state, with a gap or unpaired spins, though true metals can get that warning too. None was searched for.", "r²SCAN": -12.2, "PBEsol": -12.9, "LAK": -12.7, "HSE06": -12.8, "r²SCAN with spin–orbit coupling": -12.5}, {"member": "Zr5Sb3As (P6_3/mcm)", "note": "In HSE06 the program warned of a possible lower state, with a gap or unpaired spins, though true metals can get that warning too. None was searched for. For a field along at least one axis, the Hall coefficient's sign depends on the scattering.", "r²SCAN": -3.05, "PBEsol": -3.09, "LAK": -2.58, "HSE06": -2.06, "r²SCAN with spin–orbit coupling": -3.96}, {"member": "Zr5Sb3Se (P6_3/mcm)", "note": "In HSE06 the program warned of a possible lower state, with a gap or unpaired spins, though true metals can get that warning too. None was searched for.", "r²SCAN": 2.22, "PBEsol": 3.01, "LAK": 1.23, "HSE06": 1.89, "r²SCAN with spin–orbit coupling": 1.98}, {"member": "Zr5RuSb3 (P6_3/mcm)", "note": "In HSE06 the program warned of a possible lower state, with a gap or unpaired spins, though true metals can get that warning too. None was searched for. The mean Hall coefficient's sign depends on the scattering: r²SCAN's for equal paths is the opposite of that for equal times, and so may be wrong. In r²SCAN its bands' parts of the mean Hall coefficient for equal paths nearly cancel, so unequal scattering could change even its sign. In r²SCAN, PBEsol and HSE06 the Hall tensor's terms change sharply with energy, which our row of energies may not resolve, so at 295 K it may be 10% off or more.", "r²SCAN": 0.844, "PBEsol": 0.766, "LAK": 1.49, "HSE06": 1.31, "r²SCAN with spin–orbit coupling": 0.276}, {"member": "Zr5AgSb3 (P6_3/mcm)", "note": "In HSE06 the program warned of a possible lower state, with a gap or unpaired spins, though true metals can get that warning too. None was searched for. In r²SCAN its ρλ differs 2.6-fold between directions, so a polycrystal's Hall coefficient can lie far from this mean.", "r²SCAN": -11.2, "PBEsol": -9.69, "LAK": -10.2, "HSE06": -11.7, "r²SCAN with spin–orbit coupling": -11.2}], "agreement": {"margin": 0.05, "all methods": {"on_each_member's_sign": {"agree": 12, "disagree": 1}, "on_each_pair's_order": {"agree": 74, "disagree": 4}}, "PBEsol against r²SCAN": {"on_each_member's_sign": {"agree": 13, "disagree": 0}, "on_each_pair's_order": {"agree": 76, "disagree": 1, "too_close_to_tell": 1}, "mean_difference": 0.126, "mean_absolute_difference_as_percent_of_the_mean_size": 14.9, "mean_absolute_difference_in_changes_between_members_as_percent_of_their_mean_size": 18.5}, "LAK against r²SCAN": {"on_each_member's_sign": {"agree": 13, "disagree": 0}, "on_each_pair's_order": {"agree": 75, "disagree": 3}, "mean_difference": 0.254, "mean_absolute_difference_as_percent_of_the_mean_size": 10.8, "mean_absolute_difference_in_changes_between_members_as_percent_of_their_mean_size": 10.4}, "HSE06 against r²SCAN": {"on_each_member's_sign": {"agree": 13, "disagree": 0}, "on_each_pair's_order": {"agree": 78, "disagree": 0}, "mean_difference": 0.317, "mean_absolute_difference_as_percent_of_the_mean_size": 19.5, "mean_absolute_difference_in_changes_between_members_as_percent_of_their_mean_size": 20.1}, "r²SCAN with spin–orbit coupling against r²SCAN": {"on_each_member's_sign": {"agree": 12, "disagree": 1}, "on_each_pair's_order": {"agree": 77, "disagree": 1}, "mean_difference": -0.317, "mean_absolute_difference_as_percent_of_the_mean_size": 10.5, "mean_absolute_difference_in_changes_between_members_as_percent_of_their_mean_size": 10.9}}}, {"quantity": "the mean weak-field Hall coefficient at 295 K, for equal relaxation times, in 1e-10 m³/C", "methods_and_checks": ["Plane-wave PAW DFT, on perfect crystals at zero pressure, some of which may really be disordered, or stable only at another pressure or temperature. The main method is r²SCAN. Every method takes the main one's 0 K lattice. The transport is semiclassical, and the scattering isn't calculated: all states are assumed to have equal times. The mean is a third of the Hall tensor's trace, and is negative for electrons. Our Hall coefficients missed their lab check, which was fixed beforehand for equal paths. In 15 nonmagnetic compounds at room temperature, two of them silicides and none an aluminide, the main method's differed from the measured ones by a median 59%, with one sign wrong, and 5 of 14 elements' signs were wrong too. For equal times the compounds' differed by 57%, with no sign wrong. With the phonons' own scattering they differed by 39%, with no sign wrong, in the 14 that gave a value. Most of the measurements are of films or were read off figures, and three doubtful ones were left out. Other studies of three of our worst misses, which we looked for only afterwards, differ from those used by up to tenfold and lie nearer to ours, so these figures may overstate our errors up to twofold."], "members": [{"member": "Zr5CSb3 (P6_3/mcm)", "note": "In HSE06 the program warned of a possible lower state, with a gap or unpaired spins, though true metals can get that warning too. None was searched for.", "r²SCAN": -8.18, "PBEsol": -3.39, "LAK": -10.7, "HSE06": -11.1, "r²SCAN with spin–orbit coupling": -11.0}, {"member": "Zr5AlSb3 (P6_3/mcm)", "note": "In HSE06 the program warned of a possible lower state, with a gap or unpaired spins, though true metals can get that warning too. None was searched for. The mean Hall coefficient's sign depends on the scattering: r²SCAN's for equal paths is the opposite of that for equal times, and so may be wrong. In r²SCAN its bands' parts of the mean Hall coefficient for equal paths nearly cancel, so unequal scattering could change even its sign.", "r²SCAN": -3.01, "PBEsol": -4.66, "LAK": -1.35, "HSE06": -0.828, "r²SCAN with spin–orbit coupling": -4.95}, {"member": "Zr5SiSb3 (P6_3/mcm)", "note": "In HSE06 the program warned of a possible lower state, with a gap or unpaired spins, though true metals can get that warning too. None was searched for.", "r²SCAN": -24.0, "PBEsol": -20.9, "LAK": -23.7, "HSE06": -24.6, "r²SCAN with spin–orbit coupling": -23.4}, {"member": "Zr5Sb3P (P6_3/mcm)", "note": "In HSE06 the program warned of a possible lower state, with a gap or unpaired spins, though true metals can get that warning too. None was searched for.", "r²SCAN": -8.71, "PBEsol": -9.88, "LAK": -8.79, "HSE06": -7.31, "r²SCAN with spin–orbit coupling": -9.49}, {"member": "Zr5Sb3S (P6_3/mcm)", "note": "In HSE06 the program warned of a possible lower state, with a gap or unpaired spins, though true metals can get that warning too. None was searched for. For a field along at least one axis, the Hall coefficient's sign depends on the scattering. In r²SCAN its ρλ differs 2.1-fold between directions, so a polycrystal's Hall coefficient can lie far from this mean.", "r²SCAN": 1.32, "PBEsol": 0.06, "LAK": 1.5, "HSE06": 2.24, "r²SCAN with spin–orbit coupling": 1.48}, {"member": "Zr5NiSb3 (P6_3/mcm)", "note": "In HSE06 the program warned of a possible lower state, with a gap or unpaired spins, though true metals can get that warning too. None was searched for. The mean Hall coefficient's sign depends on the scattering: r²SCAN's for equal paths is the opposite of that for equal times, and so may be wrong. In r²SCAN its ρλ differs 3.6-fold between directions, so a polycrystal's Hall coefficient can lie far from this mean.", "r²SCAN": -2.18, "PBEsol": -1.64, "LAK": -2.73, "HSE06": -1.9, "r²SCAN with spin–orbit coupling": -2.11}, {"member": "Zr5CuSb3 (P6_3/mcm)", "note": "In HSE06 the program warned of a possible lower state, with a gap or unpaired spins, though true metals can get that warning too. None was searched for. In r²SCAN its ρλ differs 3.4-fold between directions, so a polycrystal's Hall coefficient can lie far from this mean.", "r²SCAN": -2.35, "PBEsol": -2.91, "LAK": -2.25, "HSE06": -1.76, "r²SCAN with spin–orbit coupling": -1.7}, {"member": "Zr5ZnSb3 (P6_3/mcm)", "note": "In HSE06 the program warned of a possible lower state, with a gap or unpaired spins, though true metals can get that warning too. None was searched for. In r²SCAN its bands' parts of the mean Hall coefficient for equal paths nearly cancel, so unequal scattering could change even its sign.", "r²SCAN": -3.48, "PBEsol": -3.66, "LAK": -2.56, "HSE06": -0.532, "r²SCAN with spin–orbit coupling": -3.4}, {"member": "Zr5GeSb3 (P6_3/mcm)", "note": "In HSE06 the program warned of a possible lower state, with a gap or unpaired spins, though true metals can get that warning too. None was searched for.", "r²SCAN": -18.7, "PBEsol": -19.7, "LAK": -18.9, "HSE06": -18.9, "r²SCAN with spin–orbit coupling": -18.5}, {"member": "Zr5Sb3As (P6_3/mcm)", "note": "In HSE06 the program warned of a possible lower state, with a gap or unpaired spins, though true metals can get that warning too. None was searched for. For a field along at least one axis, the Hall coefficient's sign depends on the scattering.", "r²SCAN": -5.0, "PBEsol": -5.74, "LAK": -4.54, "HSE06": -3.87, "r²SCAN with spin–orbit coupling": -7.0}, {"member": "Zr5Sb3Se (P6_3/mcm)", "note": "In HSE06 the program warned of a possible lower state, with a gap or unpaired spins, though true metals can get that warning too. None was searched for.", "r²SCAN": 3.4, "PBEsol": 1.74, "LAK": 2.97, "HSE06": 3.24, "r²SCAN with spin–orbit coupling": 4.78}, {"member": "Zr5RuSb3 (P6_3/mcm)", "note": "In HSE06 the program warned of a possible lower state, with a gap or unpaired spins, though true metals can get that warning too. None was searched for. The mean Hall coefficient's sign depends on the scattering: r²SCAN's for equal paths is the opposite of that for equal times, and so may be wrong. In r²SCAN its bands' parts of the mean Hall coefficient for equal paths nearly cancel, so unequal scattering could change even its sign. In r²SCAN, PBEsol and HSE06 the Hall tensor's terms change sharply with energy, which our row of energies may not resolve, so at 295 K it may be 10% off or more.", "r²SCAN": -1.24, "PBEsol": -0.892, "LAK": -0.076, "HSE06": -0.806, "r²SCAN with spin–orbit coupling": -1.5}, {"member": "Zr5AgSb3 (P6_3/mcm)", "note": "In HSE06 the program warned of a possible lower state, with a gap or unpaired spins, though true metals can get that warning too. None was searched for. In r²SCAN its ρλ differs 2.6-fold between directions, so a polycrystal's Hall coefficient can lie far from this mean.", "r²SCAN": -10.4, "PBEsol": -9.96, "LAK": -10.2, "HSE06": -10.3, "r²SCAN with spin–orbit coupling": -10.4}], "agreement": {"margin": 0.05, "all methods": {"on_each_member's_sign": {"agree": 13, "disagree": 0}, "on_each_pair's_order": {"agree": 65, "disagree": 12, "too_close_to_tell": 1}}, "PBEsol against r²SCAN": {"on_each_member's_sign": {"agree": 13, "disagree": 0}, "on_each_pair's_order": {"agree": 74, "disagree": 4}, "mean_difference": 0.0768, "mean_absolute_difference_as_percent_of_the_mean_size": 19.0, "mean_absolute_difference_in_changes_between_members_as_percent_of_their_mean_size": 23.2}, "LAK against r²SCAN": {"on_each_member's_sign": {"agree": 13, "disagree": 0}, "on_each_pair's_order": {"agree": 72, "disagree": 6}, "mean_difference": 0.0926, "mean_absolute_difference_as_percent_of_the_mean_size": 9.5, "mean_absolute_difference_in_changes_between_members_as_percent_of_their_mean_size": 12.5}, "HSE06 against r²SCAN": {"on_each_member's_sign": {"agree": 13, "disagree": 0}, "on_each_pair's_order": {"agree": 68, "disagree": 9, "too_close_to_tell": 1}, "mean_difference": 0.47, "mean_absolute_difference_as_percent_of_the_mean_size": 15.1, "mean_absolute_difference_in_changes_between_members_as_percent_of_their_mean_size": 18.3}, "r²SCAN with spin–orbit coupling against r²SCAN": {"on_each_member's_sign": {"agree": 13, "disagree": 0}, "on_each_pair's_order": {"agree": 74, "disagree": 4}, "mean_difference": -0.358, "mean_absolute_difference_as_percent_of_the_mean_size": 11.9, "mean_absolute_difference_in_changes_between_members_as_percent_of_their_mean_size": 15.7}}}, {"quantity": "the transverse magnetoresistance at 295 K, in 10 T and for a path of 10 nm, in %", "methods_and_checks": ["Plane-wave PAW DFT, on perfect crystals at zero pressure, some of which may really be disordered, or stable only at another pressure or temperature. The main method is r²SCAN. Every method takes the main one's 0 K lattice. The transport is semiclassical, and the scattering isn't calculated: all states are assumed to have equal paths. It's a mean over three axes at right angles, and has no lab check."], "members": [{"member": "Zr5CSb3 (P6_3/mcm)", "note": "In HSE06 the program warned of a possible lower state, with a gap or unpaired spins, though true metals can get that warning too. None was searched for.", "r²SCAN": 4.6, "PBEsol": 4.8, "LAK": 5.0, "HSE06": 4.6, "r²SCAN with spin–orbit coupling": 4.0}, {"member": "Zr5AlSb3 (P6_3/mcm)", "note": "In HSE06 the program warned of a possible lower state, with a gap or unpaired spins, though true metals can get that warning too. None was searched for.", "r²SCAN": 5.6, "PBEsol": 5.5, "LAK": 5.9, "HSE06": 6.0, "r²SCAN with spin–orbit coupling": 4.7}, {"member": "Zr5SiSb3 (P6_3/mcm)", "note": "In HSE06 the program warned of a possible lower state, with a gap or unpaired spins, though true metals can get that warning too. None was searched for.", "r²SCAN": 4.7, "PBEsol": 4.8, "LAK": 4.7, "HSE06": 4.8, "r²SCAN with spin–orbit coupling": 4.0}, {"member": "Zr5Sb3P (P6_3/mcm)", "note": "In HSE06 the program warned of a possible lower state, with a gap or unpaired spins, though true metals can get that warning too. None was searched for.", "r²SCAN": 3.7, "PBEsol": 4.1, "LAK": 3.8, "HSE06": 3.3, "r²SCAN with spin–orbit coupling": 3.2}, {"member": "Zr5Sb3S (P6_3/mcm)", "note": "In HSE06 the program warned of a possible lower state, with a gap or unpaired spins, though true metals can get that warning too. None was searched for.", "r²SCAN": 4.4, "PBEsol": 4.3, "LAK": 4.5, "HSE06": 4.6, "r²SCAN with spin–orbit coupling": 4.5}, {"member": "Zr5NiSb3 (P6_3/mcm)", "note": "In HSE06 the program warned of a possible lower state, with a gap or unpaired spins, though true metals can get that warning too. None was searched for.", "r²SCAN": 3.5, "PBEsol": 3.1, "LAK": 3.4, "HSE06": 3.4, "r²SCAN with spin–orbit coupling": 3.3}, {"member": "Zr5CuSb3 (P6_3/mcm)", "note": "In HSE06 the program warned of a possible lower state, with a gap or unpaired spins, though true metals can get that warning too. None was searched for.", "r²SCAN": 3.1, "PBEsol": 3.2, "LAK": 3.1, "HSE06": 3.1, "r²SCAN with spin–orbit coupling": 3.1}, {"member": "Zr5ZnSb3 (P6_3/mcm)", "note": "In HSE06 the program warned of a possible lower state, with a gap or unpaired spins, though true metals can get that warning too. None was searched for.", "r²SCAN": 4.1, "PBEsol": 4.1, "LAK": 4.0, "HSE06": 4.1, "r²SCAN with spin–orbit coupling": 4.1}, {"member": "Zr5GeSb3 (P6_3/mcm)", "note": "In HSE06 the program warned of a possible lower state, with a gap or unpaired spins, though true metals can get that warning too. None was searched for.", "r²SCAN": 4.8, "PBEsol": 4.8, "LAK": 5.0, "HSE06": 5.0, "r²SCAN with spin–orbit coupling": 4.1}, {"member": "Zr5Sb3As (P6_3/mcm)", "note": "In HSE06 the program warned of a possible lower state, with a gap or unpaired spins, though true metals can get that warning too. None was searched for.", "r²SCAN": 4.9, "PBEsol": 4.9, "LAK": 4.6, "HSE06": 4.9, "r²SCAN with spin–orbit coupling": 4.3}, {"member": "Zr5Sb3Se (P6_3/mcm)", "note": "In HSE06 the program warned of a possible lower state, with a gap or unpaired spins, though true metals can get that warning too. None was searched for.", "r²SCAN": 4.9, "PBEsol": 4.6, "LAK": 5.0, "HSE06": 5.1, "r²SCAN with spin–orbit coupling": 4.8}, {"member": "Zr5RuSb3 (P6_3/mcm)", "note": "In HSE06 the program warned of a possible lower state, with a gap or unpaired spins, though true metals can get that warning too. None was searched for.", "r²SCAN": 6.5, "PBEsol": 6.1, "LAK": 6.9, "HSE06": 6.0, "r²SCAN with spin–orbit coupling": 6.1}, {"member": "Zr5AgSb3 (P6_3/mcm)", "note": "In HSE06 the program warned of a possible lower state, with a gap or unpaired spins, though true metals can get that warning too. None was searched for.", "r²SCAN": 3.2, "PBEsol": 3.3, "LAK": 3.4, "HSE06": 3.3, "r²SCAN with spin–orbit coupling": 3.3}], "agreement": {"margin": 0.01, "all methods": {"on_each_member's_sign": {"agree": 13, "disagree": 0}, "on_each_pair's_order": {"agree": 54, "disagree": 19, "too_close_to_tell": 5}}, "PBEsol against r²SCAN": {"on_each_member's_sign": {"agree": 13, "disagree": 0}, "on_each_pair's_order": {"agree": 68, "disagree": 5, "too_close_to_tell": 5}, "mean_difference": -0.0308, "mean_absolute_difference_as_percent_of_the_mean_size": 3.8, "mean_absolute_difference_in_changes_between_members_as_percent_of_their_mean_size": 24.0}, "LAK against r²SCAN": {"on_each_member's_sign": {"agree": 13, "disagree": 0}, "on_each_pair's_order": {"agree": 69, "disagree": 4, "too_close_to_tell": 5}, "mean_difference": 0.1, "mean_absolute_difference_as_percent_of_the_mean_size": 4.0, "mean_absolute_difference_in_changes_between_members_as_percent_of_their_mean_size": 21.5}, "HSE06 against r²SCAN": {"on_each_member's_sign": {"agree": 13, "disagree": 0}, "on_each_pair's_order": {"agree": 72, "disagree": 2, "too_close_to_tell": 4}, "mean_difference": 0.0154, "mean_absolute_difference_as_percent_of_the_mean_size": 3.8, "mean_absolute_difference_in_changes_between_members_as_percent_of_their_mean_size": 24.2}, "r²SCAN with spin–orbit coupling against r²SCAN": {"on_each_member's_sign": {"agree": 13, "disagree": 0}, "on_each_pair's_order": {"agree": 65, "disagree": 9, "too_close_to_tell": 4}, "mean_difference": -0.346, "mean_absolute_difference_as_percent_of_the_mean_size": 8.4, "mean_absolute_difference_in_changes_between_members_as_percent_of_their_mean_size": 36.7}}}]}